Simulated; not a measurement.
{"formula": "Sr2Pd3Au4", "space_group": "Fmmm", "property": "electric field gradients and quadrupole couplings", "method": {"name": "r²SCAN", "program": "our DFT code", "known_error": "These runs use's own PAW data, which differ from the ground state's."}, "notes": ["The gradients are for atoms at rest. Vzz is the tensor's principal value of largest size. A coupling is the size of eQVzz/h, for the isotope's tabulated quadrupole moment Q (Stone, IAEA, INDC(NDS)-0833, 2021). A site's number counts its element's sites in the structure's order.", "Spin–orbit coupling is left out, which can move the gradients at and beside Au. In our tests it moved some heavy elements' by next to nothing, and Bi's in Bi₂Se₃ by over half."], "caution": "Some of these results are doubtful; see the notes after them.", "values": {"sites": {"Sr": {"Vzz_1e21_V_per_m2": 4.67, "asymmetry": 0.11, "isotope": "87Sr", "quadrupole_coupling_size_MHz": 34.4, "highest_NQR_line_MHz": 5.73}, "Pd1": {"Vzz_1e21_V_per_m2": -8.87, "asymmetry": 0.72, "isotope": "105Pd", "quadrupole_coupling_size_MHz": 141, "highest_NQR_line_MHz": 39.2}, "Pd2": {"Vzz_1e21_V_per_m2": 10.3, "asymmetry": 0.83, "isotope": "105Pd", "quadrupole_coupling_size_MHz": 164, "highest_NQR_line_MHz": 44.7}, "Au": {"Vzz_1e21_V_per_m2": -19.9, "asymmetry": 0.03, "Vzz_axis": "at 15° to its shortest bond (to Au)", "isotope": "197Au", "quadrupole_coupling_size_MHz": 263, "highest_NQR_line_MHz": 132}}}, "structure": {"cell": {"a": 5.527, "b": 9.529, "c": 13.846}, "sites": [["Sr", "8i", 0, 0, 0.3688], ["Pd", "4a", 0, 0, 0], ["Pd", "8e", 0.25, 0.25, 0], ["Au", "16m", 0, 0.1682, 0.1668]], "relaxed_in": "r²SCAN", "starting_structure": "a calculated one from the Alexandria database"}, "ground_state": {"method": "r²SCAN", "program": "our DFT code", "energy_above_hull_meV_per_atom": 15, "magnetic_order": "none"}, "notes_on_the_results": {"notes": ["Among the atoms of Au, Vzz lies along 2 different directions.", "By Löwdin's projections in our DFT code, Au's d orbitals hold 9.72 electrons, and dxy + dx²−y² − (dxz + dyz)/2 − dz² is +0.04, with z along the axis of Vzz. These counts move charge from anions to cations, so they compare only between sites with like neighbours, and to about 0.03 electron. A positive imbalance makes Vzz more positive, but uneven p orbitals, which aren't counted, often outweigh it.", "The gradient at Pd1 and Pd2 is what is left of large parts that cancel. In our repeats of gradients over 0.3 × 10²¹ V/m² that passed our other checks, our DFT code's and VASP's sizes differed by over a quarter at 3 of 36 sites of Pd.", "The gradient at Au is less sure than the known error says. Those of linear gold(I) were 11 to 38% too small, and those of square-planar gold(III) up to 1.9 mm/s off, most of all where the measured one is near zero.", "At Sr, Pd1 and Pd2, a coarser mesh of k-points may change the gradient by up to a quarter, or by 0.04 × 10²¹ V/m² where it is small.", "Where the asymmetry is near 1, Vzz's sign and axis say little."]}, "run_times": {"this_property": ["Our DFT code, r²SCAN single point with electric field gradients (9 atoms, 2,160 k-points): 2.2 min on 4 vCPUs (Intel Xeon).", "Our DFT code, r²SCAN single point with electric field gradients on a coarser k-mesh as a check (9 atoms, 1,080 k-points): 49 s on 4 vCPUs (Intel Xeon).", "Our DFT code, r²SCAN single point (9 atoms, 504 k-points): 39 s on 4 vCPUs (AMD EPYC).", "Together these used 15 vCPU-minutes."]}}